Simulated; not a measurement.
{"formula": "LaTiAlGe2", "space_group": "I-4m2", "property": "relaxed structure and formation energy", "method": {"name": "r²SCAN", "program": "dft", "known_error": "On alloys and other crystals with few anions or none in our tests, it missed measured formation enthalpies by 0.05 eV per atom and volumes by 1.5% on average. Its competing phases and elements may have used any of our builds. Put on one zero, their energies agreed within 0.13 meV per atom in nine of ten, but about one magnetic run in fifty ended in another state."}, "notes": ["A learned potential took the relaxation's first steps, and DFT finished it. No distortion of lower symmetry was looked for, except any that an order of spins or orbitals brings, so the crystal may be unstable against one.", "The hull is built from a list of measured and predicted phases of these elements, in the same method. Most of those were relaxed by a learned potential and then loosely by DFT, which in a few left the potential's cell as it was.", "In our tests the cohesive energies of 22 transition metals missed by 0.4 eV per atom on average, and a compound carries its elements' errors in proportion.", "The states at the Fermi level are averaged over about 0.1 eV.", "Our list of phases has no other structure of this formula, so none was compared."], "values": {"formation_energy_eV_per_atom": -0.675, "energy_above_hull_meV_per_atom": 85, "cohesive_energy_eV_per_atom": 4.67, "band_gap_eV": 0.0, "states_at_fermi_level_per_eV_per_atom": 0.51, "unenhanced_sommerfeld_coefficient_mJ_per_K2_per_mol_of_atoms": 1.2, "density_g_per_cm3": 5.87, "volume_Å3_per_atom": 20.32, "magnetic_order": "none", "dimensions_of_bonding": 3, "is_polar": false, "nearest_neighbours_Å": {"Al–Ge": 2.62, "Ti–Ge": 2.62, "La–Ge": 3.22}, "neighbours": {"La": "8 Ge at 3.22 Å, 4 Ti at 3.64 Å and 4 Al at 3.64 Å", "Ti": "4 Ge at 2.62 Å, 4 Al at 2.91 Å and 4 La at 3.64 Å", "Al": "4 Ge at 2.62 Å, 4 Ti at 2.91 Å and 4 La at 3.64 Å", "Ge": "2 Ti at 2.62 Å, 2 Al at 2.62 Å, 1 Ge at 2.77 Å and 4 La at 3.22 Å"}, "lowest_mixture_of_other_formulas": [{"formula": "LaAlGe", "space_group": "I4_1md", "share_of_atoms": 0.471, "formation_energy_eV_per_atom": -0.803, "structure_is_from": "the Materials Project"}, {"formula": "Ti5Ge4", "space_group": "Pnma", "share_of_atoms": 0.257, "formation_energy_eV_per_atom": -0.737, "structure_is_from": "the Materials Project"}, {"formula": "LaTiGe3", "space_group": "P6_3/mmc", "share_of_atoms": 0.214, "formation_energy_eV_per_atom": -0.778, "structure_is_from": "the Materials Project"}, {"formula": "TiAl3", "space_group": "I4/mmm", "share_of_atoms": 0.057, "formation_energy_eV_per_atom": -0.44}], "energy_above_that_mixture_meV_per_atom": 85}, "structure": {"cell": {"a": 4.112, "c": 12.02}, "sites": [["La", "2a", 0, 0, 0], ["Ti", "2c", 0, 0.5, 0.25], ["Al", "2d", 0, 0.5, 0.75], ["Ge", "4e", 0, 0, 0.3846]], "relaxed_in": "r²SCAN", "before_relaxation": {"source": "a calculated one from the Alexandria database", "space_group": "I-4m2", "cell": {"a": 4.115, "c": 12.084}, "sites": [["La", "2a", 0, 0, 0], ["Ti", "2c", 0, 0.5, 0.25], ["Al", "2d", 0, 0.5, 0.75], ["Ge", "4e", 0, 0, 0.3861]]}}, "notes_on_the_results": {"notes": ["The formation energy is relative to double hcp La, ω-Ti (lower in r²SCAN than its usual form), fcc Al and diamond Ge.", "No lower state came from starting with parallel or opposed spins. The first, coarse run had moments, which died in the relaxation."]}, "run_times": {"relaxation_and_ground_state": ["The learned potential PET-MAD, first guess at the structure, which DFT may not use (5 atoms): 15 s on 4 vCPUs (AMD EPYC).", "r²SCAN single point, 8 runs: from 5 s (5 atoms, 288 k-points, light settings) to 17 s (10 atoms, 144 k-points, spin-polarised, light settings) on 4 vCPUs (AMD EPYC), summing to 90 s.", "r²SCAN single point (10 atoms, 144 k-points, spin-polarised, light settings): 15 s on 16 vCPUs (AMD EPYC).", "r²SCAN relaxation, 2 runs (5 atoms, 400 k-points, spin-polarised, 8 steps): 44 to 47 s each on 4 vCPUs (AMD EPYC).", "r²SCAN single point with band energies (5 atoms, 512 k-points, bands at 187 k-points): 17 s on 4 vCPUs (AMD EPYC).", "Together these used 18 vCPU-minutes."]}}